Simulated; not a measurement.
{"formula": "KCoFe(PO4)2", "space_group": "P2_1/c", "property": "magnetic ground state among collinear orders", "method": {"name": "r²SCAN+U (U = 2.3 eV on Co and 2.5 eV on Fe)", "program": "dft", "known_error": "On oxides and halides with a U in our tests, it told rightly whether a magnet has a net moment or is an antiferromagnet in 158 of 184, missed measured ordered moments by 0.3 μB on average, and gave an order to 10 of 11 that really have none. Its competing phases and elements may have used any of our builds. Put on one zero, their energies agreed within 0.13 meV per atom in nine of ten, but about one magnetic run in fifty ended in another state."}, "notes": ["The moments are spins alone, and a site's is that within a sphere whose radius is about 0.4 of its atom's shortest bond.", "A label such as O1 counts that element's sites, in the structure's order.", "In our tests on oxides, the gap in r²SCAN with a U missed measured ones by 0.5 eV on average, and was about as often too wide as too narrow."], "caution": "Some of these results are doubtful; see the notes after them.", "structure": {"cell": {"a": 5.172, "b": 14.474, "c": 9.308, "beta": 104.92}, "sites": [["K", "4e", 0.1721, 0.1754, 0.3182], ["Co", "4e", 0.2481, 0.0485, 0.9675], ["Fe", "4e", 0.2266, 0.6284, 0.8826], ["P", "4e", 0.2545, 0.6729, 0.5388], ["P", "4e", 0.3082, 0.0071, 0.6773], ["O", "4e", 0.06, 0.0482, 0.7224], ["O", "4e", 0.0894, 0.5862, 0.471], ["O", "4e", 0.1149, 0.7442, 0.9454], ["O", "4e", 0.2241, 0.5803, 0.0853], ["O", "4e", 0.2306, 0.6896, 0.6975], ["O", "4e", 0.4152, 0.0799, 0.5866], ["O", "4e", 0.4529, 0.167, 0.9653], ["O", "4e", 0.4933, 0.0142, 0.1742]], "relaxed_in": "r²SCAN+U (U = 2.3 eV on Co and 2.5 eV on Fe)", "starting_structure": "a calculated one from the Materials Project"}, "values": {"magnetic_order": "ferrimagnetic", "kind_of_order_is_decided_in_this_method": false, "net_moment_μB_per_formula_unit": 2.0, "magnetisation_T": 0.14, "site_moments_μB": {"Co": -2.6, "Fe": 3.94, "O1": 0.08, "O2": -0.04, "O3": 0.1, "O4": 0.07, "O5": 0.09, "O6": 0.09}, "list_of_orders": [{"order": "spins opposed in none of the Co–Co pairs at 2.88 Å, all at 3.12 Å, all of the Co–Fe pairs at 3.72 Å, none of the Fe–Fe pairs at 4.84 Å and all of the Co–Fe pairs at 5.41 Å", "energy_meV_per_magnetic_atom": -14.1}, {"order": "the ground state's order (spins opposed in none of the Co–Co pairs at 2.88 Å, none at 3.12 Å, all of the Co–Fe pairs at 3.72 Å, none of the Fe–Fe pairs at 4.84 Å and all of the Co–Fe pairs at 5.41 Å)", "energy_meV_per_magnetic_atom": -13.9}, {"order": "spins opposed in none of the Co–Co pairs at 2.88 Å, none at 3.12 Å, all of the Co–Fe pairs at 3.72 Å, all of the Fe–Fe pairs at 4.84 Å and half of the Co–Fe pairs at 5.41 Å", "energy_meV_per_magnetic_atom": -13.9}, {"order": "spins opposed in all of the Co–Co pairs at 2.88 Å, all at 3.12 Å, all of the Co–Fe pairs at 3.72 Å, all of the Fe–Fe pairs at 4.84 Å and none of the Co–Fe pairs at 5.41 Å", "energy_meV_per_magnetic_atom": -13.3}, {"order": "parallel spins", "energy_meV_per_magnetic_atom": 0}]}, "ground_state": {"method": "r²SCAN+U", "program": "dft", "energy_above_hull_meV_per_atom": 0}, "notes_on_the_results": {"notes": ["By their coarse meshes of k-points, the list's energies can be several meV off.", "The magnetic order is undecided, since the lowest states are too close to rank with confidence. One of them has opposed spins and no net moment, and the values are for another. Spins are parallel out to 3.12 Å, and opposed in all of the Co–Fe pairs at 3.72 Å and in all at 4.66 Å.", "No state is clearly lower than this one, of those found from 55 collinear starts. The list's distances and energies, per Co or Fe atom, are from rougher runs with fewer k-points, on the structure relaxed from parallel spins. With the full k-points, and relaxed only where that promised a gain, this state lies 13.9 meV per Co or Fe atom below parallel spins. Relaxing this order promised next to no gain, so its structure is the one to which the parallel start relaxed. The gap depends on the order: in r²SCAN+U and on the same k-points, another state, with opposed spins and no net moment, has a gap that is 0.16 eV wider. The list leaves out further states, from −13.2 up.", "The electrons with a U may settle in several states, and this is the lowest that a search found in this cell."]}}